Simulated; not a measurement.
{"formula": "Sr2HfVO6", "space_group": "C2/m", "property": "relaxed structure and formation energy", "method": {"name": "r²SCAN+U (U = 1 eV on V)", "program": "dft", "known_error": "On oxides and halides with a U in our tests, it missed measured formation enthalpies by 0.03 eV per atom and volumes by 1% on average. Its competing phases and elements may have used any of our builds. Put on one zero, their energies agreed within 0.13 meV per atom in nine of ten, but about one magnetic run in fifty ended in another state."}, "notes": ["A learned potential took the relaxation's first steps, and DFT finished it. No distortion of lower symmetry was looked for, except any that an order of spins or orbitals brings, so the crystal may be unstable against one.", "The values with spin–orbit coupling rest on a further run, with no atom moved and the spins started along c. All the others leave it out.", "The hull is built from a list of measured and predicted phases of these elements, in the same method. Most of those were relaxed by a learned potential and then loosely by DFT, which in a few left the potential's cell as it was.", "The energies of the metals with a U, and of O₂, F₂ and Cl₂, each have a shift that is fitted to measured formation enthalpies.", "A label such as O1 counts that element's sites, in the structure's order.", "The formation energy is relative to fcc Sr (ferromagnetic in r²SCAN, unlike the real metal; the moments lower that metal by about 8 meV per Sr atom), hcp Hf, V's fitted energy and O₂'s fitted energy.", "Its gap is called direct or indirect in the zone of the magnetic cell, which is twice as large as the crystal's primitive cell and folds its bands.", "In our tests on six oxides and oxyhalides of Ti or V with one d electron, the gap in r²SCAN with a U was 0.1 to 0.7 eV too narrow in three, but about 0.8 too wide in the three whose measured gaps are only 0.1 to 0.2 eV.", "r²SCAN+U can choose the wrong magnetic order, or give one to a crystal that really has none.", "A U can give moments to a compound with one d electron that really has none, as it does the metal SrVO₃, and VO₂, whose ions really pair."], "caution": "Some of these results are doubtful; see the notes after them.", "structure": {"cell": {"a": 7.81, "b": 8.077, "c": 5.576, "beta": 134.39}, "sites": [["Sr", "4g", 0, 0.2492, 0], ["Hf", "2c", 0, 0, 0.5], ["V", "2d", 0, 0.5, 0.5], ["O", "4h", 0, 0.2549, 0.5], ["O", "4i", 0.2183, 0, 0.0109], ["O", "4i", 0.3004, 0, 0.5739]], "relaxed_in": "r²SCAN+U (U = 1 eV on V)", "before_relaxation": {"source": "a calculated one from the Alexandria database", "space_group": "P-1", "cell": {"a": 5.636, "b": 5.643, "c": 5.667, "alpha": 119.26, "beta": 119.06, "gamma": 91.13}, "sites": [["Sr", "2i", 0.2474, 0.7514, 0.4973], ["Hf", "1a", 0, 0, 0], ["V", "1e", 0.5, 0.5, 0], ["O", "2i", 0.2148, 0.7064, 0.9944], ["O", "2i", 0.2425, 0.236, 0.5077], ["O", "2i", 0.311, 0.2384, 0.0261]]}}, "values": {"formation_energy_eV_per_atom": -3.324, "energy_above_hull_meV_per_atom": 22, "band_gap_eV": 0.91, "gap_is_direct": false, "least_direct_gap_eV": 0.95, "density_g_per_cm3": 6.61, "volume_Å3_per_atom": 12.57, "magnetic_order": "antiferromagnetic", "kind_of_order_is_decided_in_this_method": true, "net_moment_μB_per_formula_unit": 0.0, "formation_energy_with_spin_orbit_eV_per_atom": -3.323, "band_gap_with_spin_orbit_eV": 0.91, "dimensions_of_bonding": 3, "is_polar": false, "nearest_neighbours_Å": {"V–O": 1.87, "Hf–O": 2.06, "Sr–O": 2.61}, "neighbours": {"Sr": "12 O at 2.61 to 3.05 Å [SrO₁₂ cuboctahedron]", "Hf": "6 O (4 at 2.06 and 2 at 2.08 Å) [HfO₆ octahedron]", "V": "6 O (2 at 1.87, 2 at 1.97 and 2 at 1.98 Å) [VO₆ octahedron]", "O1": "1 V at 1.98 Å, 1 Hf at 2.06 Å (V–O–Hf 180°) and 4 Sr at 2.79 Å", "O2": "1 V at 1.97 Å, 1 Hf at 2.06 Å (V–O–Hf 163°) and 4 Sr (2 at 2.61 and 2 at 3.02 Å)", "O3": "1 V at 1.87 Å, 1 Hf at 2.08 Å (V–O–Hf 163°) and 4 Sr (2 at 2.65 and 2 at 3.05 Å)"}, "shortest_distances_of_other_pairs_Å": {"Sr–Hf": 3.44, "Sr–V": 3.44, "Sr–Sr": 3.9, "Hf–V": 3.9}, "lowest_mixture_of_other_formulas": [{"formula": "SrHfO3", "space_group": "Pnma", "share_of_atoms": 0.5, "formation_energy_eV_per_atom": -3.741, "structure_is_from": "the Materials Project"}, {"formula": "SrVO3", "space_group": "Cmmm", "share_of_atoms": 0.5, "formation_energy_eV_per_atom": -2.951, "structure_is_by_analogy": true}], "energy_above_that_mixture_meV_per_atom": 22}, "notes_on_the_results": {"notes": ["The crystal's relaxation began in space group P-1 with 10 atoms in the primitive cell, and ended within 0.03 Å of the higher symmetry of space group C2/m.", "Through its 12 O, Sr shares faces with 6 Sr, 4 Hf and 4 V, and corners with 12 Sr. Through its 6 O, Hf shares faces with 8 Sr, and corners with 6 V. Through its 6 O, V shares faces with 8 Sr, and corners with 6 Hf.", "No other structure of this formula was found to lie lower.", "Occupations of the d shells' natural orbitals, out of 1 for each spin, with U = 1 eV on V: V, majority 0.98, 0.36, 0.29, 0.22 × 2 and minority 0.32, 0.29, 0.18 × 2, 0.13.", "The electrons with a U may settle in several states, and this is the lowest that a search found in this cell."]}, "run_times": {"relaxation_and_ground_state": ["The learned potential PET-OMat, first guess at the structure, which DFT may not use (10 atoms): 9 s on 4 vCPUs (AMD EPYC).", "r²SCAN+U single point, 5 runs: from 12 s (10 atoms, 150 k-points, light settings) to 25 s (10 atoms, 4×4×4 k-mesh, spin-polarised) on 4 vCPUs (AMD EPYC), summing to 90 s.", "r²SCAN+U single point, 11 runs (spin-polarised): from 9 s (10 atoms, 150 k-points, light settings) to 29 s (10 atoms, 384 k-points) on 16 vCPUs (AMD EPYC), summing to 3.3 min.", "r²SCAN+U search for the lowest filling of the orbitals, 2 runs (spin-polarised, light settings): 14 s (20 atoms, 12 k-points) and 43 s (10 atoms, 3×3×3 k-mesh) on 4 vCPUs (AMD EPYC).", "r²SCAN+U relaxation, 5 runs (spin-polarised): from 33 s (10 atoms, 7×7×7 k-mesh, 2 steps) to 74 s (20 atoms, 196 k-points, 2 steps) on 16 vCPUs (AMD EPYC), summing to 4.4 min.", "r²SCAN+U single point with band energies, 3 runs (20 atoms, spin-polarised): from 19 s (60 k-points, bands at 15 k-points) to 75 s (196 k-points, bands at 275 k-points) on 16 vCPUs (AMD EPYC), summing to 2.3 min.", "r²SCAN+U+SOC single point with band energies (20 atoms, 60 k-points, bands at 15 k-points): 3.4 min on 16 vCPUs (AMD EPYC).", "Together these used 3.8 vCPU-hours."]}}